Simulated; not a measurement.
{"formula": "ZrRuTe", "space_group": "F-43m", "property": "large polarons", "method": {"name": "r²SCAN, by Fröhlich's model and Feynman's solution of it, from the band masses, the Born charges and the vibrations at Γ", "program": "dft", "known_error": "In our tests on six simple semiconductors and halides, the electrons' coupling lay within 20% of the value that follows from measurements in five (listed by Devreese, arXiv:cond-mat/0004497) and was half of it in CuCl (whose measured phonon we took from memory), and holes, edges of d or f bands and compounds of Pb, Bi or Po weren't tested."}, "notes": ["Spin–orbit coupling is left out. Where an edge is made of the levels of Te, other than s levels, it can change that carrier's mass severalfold, and the other values change with the mass.", "Masses are in electron masses, at the polar phonons' energy from each band edge, and α is the Fröhlich coupling. The model leaves out short-range forces, which can trap a carrier whatever its α.", "The remaining notes are on the crystal's structure and ground state.", "The gap in r²SCAN is typically 20 to 30% too narrow, by our tests."], "caution": "Some of these results are doubtful; see the notes after them.", "values": {"electron_frohlich_coupling": 0.355, "electron_polaron_binding_meV": 12, "electron_polaron_mass_m_e": 0.51, "hole_frohlich_coupling": 0.439, "hole_polaron_binding_meV": 15, "hole_polaron_mass_m_e": 0.79, "mean_longitudinal_polar_phonon_meV": 33}, "structure": {"cell": {"a": 6.292}, "sites": [["Zr", "4a", 0, 0, 0], ["Ru", "4c", 0.25, 0.25, 0.25], ["Te", "4b", 0.5, 0.5, 0.5]], "relaxed_in": "r²SCAN", "starting_structure": "a calculated one from the Open Quantum Materials Database"}, "ground_state": {"method": "r²SCAN", "program": "dft", "energy_above_hull_meV_per_atom": 0, "magnetic_order": "none"}, "notes_on_the_results": {"notes": ["ε∞ is 15.70 and ε₀ is 25.9, and 1/ε∞ − 1/ε₀, as a mean over directions, is 0.0251. The longitudinal polar modes that screen most lie at about 33 meV.", "Electrons, at Γ: the conductivity mass is 0.48, and α uses ⟨√m⟩² = 0.48. Summed over the polar modes, α is 0.35, and with a mean phonon of 33 meV the length √(ħ/2mω) is 15.5 Å. The polaron is bound by 11.7 meV, and its mass is 0.51. Another valley at X, 0.06 eV further from the gap, is left out.", "Holes, at L: the conductivity mass is 0.73, and α uses ⟨√m⟩² = 0.74, over 2 bands. Summed over the polar modes, α is 0.44, and with a mean phonon of 33 meV the length √(ħ/2mω) is 12.5 Å. The polaron is bound by 14.5 meV, and its mass is 0.79. Another valley at Γ, 0.07 eV further from the gap, is left out.", "With so narrow a calculated gap, ε∞ and a light band's mass can be far off, and the polarons' values with them."]}, "run_times": {"this_property": ["r²SCAN DFPT Γ-point phonons, permittivity and Born charges with their ground state (3 atoms, 7×7×7 k-mesh, further k-points of its own for the field's response): 22 s on 4 vCPUs (Intel Xeon).", "r²SCAN single point with band energies, 8 runs (3 atoms, 5×5×5 k-mesh): from 3 s (bands at 3 k-points) to 7 s (bands at 49 k-points) on 4 vCPUs, summing to 40 s.", "Together these used 4.1 vCPU-minutes."]}}